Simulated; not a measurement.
{"reaction": "BH2Ph → BH2 + Ph", "what": "Loss of Ph from phenylborane as a radical, in the gas", "ligands": {"Ph": "phenyl"}, "about": "Each species is calculated as one uncharged molecule in vacuum, in its lowest form found, whatever its form in a real solid, liquid or vapour. Molecules are chosen to fill series, and some have never been made.", "series": ["Loss of Ph from MH2Ph as a radical, in the gas", "Loss of X from BH2X as a radical, in the gas", "Loss of Ph from BPhZ2 as a radical, in the gas"], "method": {"program": "The DFT code, in Gaussian basis sets, with all electrons and scalar relativity (X2C).", "structures": "Shapes, conformers and spins were searched with the learned potential OrbMol-v2. The lowest few of each spin were then relaxed in PBE0-D3(BJ), which also gave the harmonic vibrations. That used x2c-TZVPPall on C and H, and the energies' basis on other atoms.", "energies": "Single points on those structures, each with a search for lower electronic states, in x2c-TZVPPall (quadruple zeta from K on) with added diffuse functions, and with no counterpoise correction. Open shells are unrestricted, and so is a singlet where that lowers it. Each species has the spin that is lowest in ωB97M-V, which is the main method. ωB97M(2) is a double hybrid.", "CCSD(T)": "On restricted Hartree–Fock orbitals, in x2c-TZVPPall, plus MP2's change on going to x2c-QZVPPall with added diffuse functions. Hf to Hg instead have cc-pwCVTZ-PP and cc-pwCVQZ-PP, with core potentials. The valence is correlated, with any shells just under it, and the rest is frozen. It isn't extrapolated to a complete basis.", "thermal_terms": "An ideal gas at 1 bar, of rigid rotors with PBE0-D3(BJ)'s unscaled harmonic vibrations. The entropy of modes under about 100 cm⁻¹ is damped by Grimme's formula. Only one conformer counts, so entropies and free energies of floppy molecules are rough. All the methods share these terms, and the spin–orbit shift.", "charges_and_bond_orders": "Intrinsic charges and spin populations come from the DFT code's own form of intrinsic atomic orbitals, and bond orders are Wiberg–Mayer indices in similar orbitals.", "spin_orbit_coupling": "Only degenerate radicals' first-order lowering is counted, from their PBE0 orbitals, or for a free atom from the DFT code's built-in PBE atom."}, "check_against_measurements": "This reaction counts as unchecked, as the check had too few cases like it. On 36 measured main-group bond enthalpies (nearly all to H, halogens or alkyls, and none of them to Ga or In), ωB97M-V is off by a mean of 10 kJ/mol (3.1%), and passes the marks that were set beforehand.", "check_of_the_search": "Of 139 random reactions that were searched again, with 2.5 times the effort and other random starts, 0 of 263 species and 2 of 32 saddles came out over 4 kJ/mol lower. The largest fall in a barrier was 41 kJ/mol (13%). The reaction enthalpies moved by a mean of 0.1 kJ/mol (0.04%). That leaves out 1 whose repeat hadn't ended.", "products_less_reactants": {"enthalpy_at_298_K_kJ_per_mol": {"ωB97M-V": 511.8, "PBE0-D3(BJ)": 495.2, "r²SCAN-D4": 473.9, "ωB97M(2)": 510.8, "CCSD(T)": 499.5}, "agreement": "The 5 values agree on its sign. They span 38 kJ/mol, or 7% of ωB97M-V's.", "its_parts_kJ_per_mol": {"ωB97M-V electronic energy": 531.3, "spin–orbit shift": 0.0, "PBE0-D3(BJ) zero-point energy": -25.4, "heating to 298 K": 5.9}, "PBE0-D3(BJ)_entropy_at_298_K_J_per_mol_K": 169, "ωB97M-V_Gibbs_energy_at_1_bar_kJ_per_mol": {"298 K": 461, "500 K": 427, "700 K": 393}, "D3(BJ)_dispersion's_part_of_PBE0's_value_kJ_per_mol": 6.5}, "the_broken_bond_in_PBE0-D3(BJ)": {"ligand": "Ph", "distances_Å": {"B–C": 1.531}, "bond_order": 1.1, "relaxed_force_constant_N_per_m": 437, "ligand's_intrinsic_charge_e": -0.03, "ligand's_Bader_charge_e": -0.65, "electronic_energy_to_part_the_unrelaxed_fragments_kJ_per_mol": 533, "their_relaxation_afterwards_kJ_per_mol": {"the rest": -3, "the ligand": -16}}, "ceilings_on_the_rate": {"method": "A rough ceiling, as no path was searched: the equilibrium constant, times the rate at which the two products would rejoin if every collision of hard spheres 5 Å across did so, and at most kT/h. A barrier to rejoining, a change of spin or the need to line up makes the real rate lower, perhaps by powers of ten. It's the forward rate alone, in the high-pressure limit, so a small molecule at a reactor's pressure can be far slower, and a surface far faster. The rates aren't checked against measurements, and an error of 10 kJ/mol changes one 8-fold at 300 °C. The methods share their entropies, whose error can be tenfold too, and isn't in the spread.", "200 °C": {"log10_of_the_rate_per_s": {"ωB97M-V": -37.6, "PBE0-D3(BJ)": -35.7, "r²SCAN-D4": -33.4, "ωB97M(2)": -37.5, "CCSD(T)": -36.2}, "spread_across_methods_in_powers_of_ten": 4.2, "in_ωB97M-V": {"set_by": "the products' parting", "ΔH_kJ_per_mol": 513, "log10_of_the_prefactor_of_exp(−ΔH/RT)_per_s": 19.0}}, "300 °C": {"log10_of_the_rate_per_s": {"ωB97M-V": -27.8, "PBE0-D3(BJ)": -26.2, "r²SCAN-D4": -24.3, "ωB97M(2)": -27.7, "CCSD(T)": -26.6}, "spread_across_methods_in_powers_of_ten": 3.5, "in_ωB97M-V": {"set_by": "the products' parting", "ΔH_kJ_per_mol": 512, "log10_of_the_prefactor_of_exp(−ΔH/RT)_per_s": 18.9}}, "400 °C": {"log10_of_the_rate_per_s": {"ωB97M-V": -20.8, "PBE0-D3(BJ)": -19.6, "r²SCAN-D4": -17.9, "ωB97M(2)": -20.8, "CCSD(T)": -19.9}, "spread_across_methods_in_powers_of_ten": 2.9, "in_ωB97M-V": {"set_by": "the products' parting", "ΔH_kJ_per_mol": 512, "log10_of_the_prefactor_of_exp(−ΔH/RT)_per_s": 18.9}}}, "species": [{"species": "BH2Ph", "name": "phenylborane", "formula": "C6H7B", "spin": "singlet", "starts_relaxed": {"by the learned potential": 24, "by DFT, until clearly higher": 1}, "in_PBE0-D3(BJ)": {"bonds_to_the_centre": [{"ligand": "H", "count": 2, "distances_Å": {"B–H": 1.197}, "bond_order": 0.98, "relaxed_force_constant_N_per_m": 370, "ligand's_intrinsic_charge_e": 0.02}, {"ligand": "Ph", "count": 1, "distances_Å": {"B–C": 1.531}, "bond_order": 1.1, "relaxed_force_constant_N_per_m": 437, "ligand's_intrinsic_charge_e": -0.03}], "angles_degrees": {"C–B–H": [120], "H–B–H": [120]}, "centre's_charge_e": {"intrinsic": 0.0, "Bader": 1.93}, "dipole_moment_D": 1.73, "highest_filled_level_eV": -7.58, "orbital_gap_eV": 5.56, "zero_point_energy_kJ_per_mol": 293.7, "entropy_at_298_K_J_per_mol_K": 313, "strongest_harmonic_infrared_bands_[cm⁻¹,km/mol]": [[713, 44], [1302, 157], [1660, 63], [2571, 182], [2650, 122]], "atoms_Å": "B 0.000 0.000 0.000; H 0.915 0.650 0.416; H -0.666 0.427 -0.898; C -1.384 -2.145 0.140; C -1.673 -3.380 0.691; C -0.894 -3.867 1.732; C 0.171 -3.121 2.222; C 0.453 -1.886 1.666; C -0.316 -1.368 0.613; H -1.990 -1.761 -0.674; H -2.502 -3.968 0.315; H -1.117 -4.834 2.166; H 0.774 -3.507 3.034; H 1.283 -1.300 2.044"}}, {"species": "BH2", "name": "boron dihydride", "formula": "H2B", "spin": "doublet", "⟨S²⟩_in_ωB97M-V": 0.751, "starts_relaxed": {"by the learned potential": 8, "by DFT, until clearly higher": 3}, "in_PBE0-D3(BJ)": {"bonds_to_the_centre": [{"ligand": "H", "count": 2, "distances_Å": {"B–H": 1.191}, "bond_order": 1.0, "relaxed_force_constant_N_per_m": 385, "ligand's_intrinsic_charge_e": 0.03}], "angles_degrees": {"H–B–H": [129]}, "centre's_charge_e": {"intrinsic": -0.07, "Bader": 1.27}, "centre's_intrinsic_spin_population": 1.02, "dipole_moment_D": 0.5, "highest_filled_level_eV": -6.16, "orbital_gap_eV": 3.82, "zero_point_energy_kJ_per_mol": 37.8, "entropy_at_298_K_J_per_mol_K": 194, "strongest_harmonic_infrared_bands_[cm⁻¹,km/mol]": [[978, 8], [2583, 14], [2755, 93]], "atoms_Å": "B 0.000 0.000 0.000; H -1.164 -0.142 0.206; H 0.718 -0.601 -0.736"}}, {"species": "Ph", "name": "phenyl radical", "formula": "C6H5", "smiles": "[c]1ccccc1", "spin": "doublet", "⟨S²⟩_in_ωB97M-V": 0.759}], "run_times": ["search over shapes, conformers and spins, with the learned potential OrbMol-v2, 3 runs (3 to 14 atoms): 11 to 38 s each on 4 vCPUs (AMD EPYC).", "PBE0-D3(BJ) relaxations and vibrations, in the DFT code, 3 runs (3 to 14 atoms): 28 to 94 s each on 4 vCPUs (AMD EPYC).", "single points in four functionals, with PBE0's charges and bond orders, in the DFT code, 3 runs (3 to 14 atoms): 19 to 99 s each on 4 vCPUs (AMD EPYC).", "CCSD(T) in a triple-zeta basis, and MP2 in a quadruple-zeta one, in the DFT code, 2 runs (11 to 14 atoms): 68 to 76 s each on 16 vCPUs (AMD EPYC).", "CCSD(T) in a triple-zeta basis, and MP2 in a quadruple-zeta one, in the DFT code (3 atoms): 8 s on 4 vCPUs (AMD EPYC).", "PBE0-D3(BJ) single points of the two unrelaxed fragments, in the DFT code (3 atoms): 7 s on 4 vCPUs (AMD EPYC)."]}